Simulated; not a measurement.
{"material": "amorphous Ba₀.₉Ta₀.₁O₁.₁₅ on monolayer MoTe₂", "family": "amorphous insulators on monolayer channels", "design": {"channel": "MoTe2", "host": "Ba", "guest": "Ta", "share": 0.1, "nitrogen": 0}, "what": "one periodic stack of amorphous Ba₀.₉Ta₀.₁O₁.₁₅ and monolayer MoTe₂, with two interfaces", "formula": "Ba51Mo12Ta6H8O70Te24", "method": "A stack is periodic, with one perfect trigonal prismatic sheet of 12 formula units between the two faces of a film of the insulator. The film was melted and quenched alone by the learned potential PET-MAD, with every mass set to 25 u, and four hydrogens on each face, which extra anions balance (two H₂O in an oxide). Restraints kept it within 21 Å, the anions apart, and each hydrogen on an anion near its face. That potential, with D3's dispersion, laid the sheet on the film and set the stack's height. Then r²SCAN+rVV10 relaxed its atoms for up to about eight steps at Γ, and r²SCAN at one other k-point lined up the sheet and the film's middle by the potentials at their atoms. The insulator's edges are medians over 6 cells of the glass alone, which PET-MAD quenched and r²SCAN relaxed. They are from PBE0 with 1/ε∞ of exact exchange, in one snapshot of PET-MAD's zero-point and 300 K vibrations. The sheet is cut from the 2H crystal, as r²SCAN+rVV10 relaxes that. Its edges are the free sheet's in HSE06, each moved as spin–orbit coupling moves r²SCAN's. The code is our DFT code, but for the crystal, the spin–orbit shifts and the glass's ε∞, which are VASP's.", "check_against_measurements": {"summary": "This method failed its check, against 20 barriers for holes by photoemission on MoS₂ and WS₂ of one or more layers. A change of insulator was 1.31 eV off (root mean square), where 0.5 was allowed and predicting no change gives 1.28. The values were 1.0 eV off, and the worst, one each of TiO₂ and ZnO, 2.5 eV. Three changes of channel on silica were 0.95 eV off, against 0.57. Six conduction edges by internal photoemission were from 0.4 eV too low to 1.4 eV too high. These figures are from before hydrogen was tethered to the anions in the melt. The channel's gap, which the barrier for electrons subtracts, is unchecked, as are the density, the permittivity and the bonds.", "properties": {}}, "caveats": ["The barriers rest on the dipoles of the film's faces, which the potential and the assumed amount of hydrogen set, and the standard errors leave that out. The potential feels no long-range field, and nothing keeps a film unpolarised. So a stack's barriers are for the film's middle, between faces whose own can differ by 2 eV. An insulator that is grown on a sheet may meet it quite differently, and its screening of the sheet's gap isn't included.", "A stack has a gap if r²SCAN gives it over 0.3 eV at its one k-point. The others are averaged in, and the mean is unsound if they are the majority.", "By our own rule, a cell is partly crystallised if its cations' strongest Bragg peak is over half a perfect crystal's. Glassy ones have 0.15 to 0.4 of it, and some lie between.", "The hybrid's gaps of these glasses can miss those of real films by about 2 eV either way. Silica's is 9.9 eV against a measured 8.9 (Afanas'ev and Stesmans, 2000).", "The quick quench leaves defects in some films, such as molecules of water, or silicon with under four anions."], "this_stack": {"electron_barrier_ev": null, "hole_barrier_ev": null, "r2scan_gap_at_one_k_point_ev": 0.088}, "mean_of_all_stacks": {"electron_barrier_ev": null, "hole_barrier_ev": null, "percent_with_a_gap": 18.75}, "partly_crystallised": false, "strongest_bragg_peak_of_the_cations": 0.363, "closest_pair_across_without_hydrogen": {"atoms": "Te–O", "angstrom": 3.21}, "hydrogens_on_no_anion": 0, "oxygens_with_two_or_more_hydrogens": 0, "quench_ps": 15.3, "structure_from_learned_potential": {"lattice_angstrom": [[12.271, 0.0, 0.0], [-6.135, 10.627, 0.0], [0.0, 0.0, 28.842]], "sites_fractional": [["Mo", 0.1682, 0.6697, 0.0525], ["Te", 0.8356, 0.3359, 0.9905], ["Te", 0.8339, 0.3343, 0.1143], ["Mo", 0.3324, 0.0, 0.0516], ["Te", 0.0005, 0.6675, 0.9897], ["Te", 0.0003, 0.6697, 0.1136], ["Mo", 0.1648, 0.1671, 0.0529], ["Te", 0.8344, 0.8352, 0.9904], ["Te", 0.8352, 0.8363, 0.1145], ["Mo", 0.3317, 0.4993, 0.0529], ["Te", 0.0006, 0.1683, 0.9897], ["Te", 0.9998, 0.1679, 0.1154], ["Mo", 0.4998, 0.8366, 0.0518], ["Te", 0.1678, 0.5027, 0.9911], ["Te", 0.1665, 0.5017, 0.115], ["Mo", 0.5002, 0.3357, 0.0523], ["Te", 0.1663, 0.0019, 0.9897], ["Te", 0.1671, 0.0012, 0.1143], ["Mo", 0.6703, 0.6683, 0.0525], ["Te", 0.331, 0.3327, 0.9912], ["Te", 0.3325, 0.3333, 0.115], ["Mo", 0.8347, 0.0031, 0.0524], ["Te", 0.5011, 0.6677, 0.9911], ["Te", 0.501, 0.6673, 0.1123], ["Mo", 0.6671, 0.1682, 0.0518], ["Te", 0.3329, 0.8339, 0.9893], ["Te", 0.334, 0.8357, 0.1146], ["Mo", 0.8342, 0.5017, 0.0527], ["Te", 0.5001, 0.1684, 0.9895], ["Te", 0.4982, 0.1674, 0.1127], ["Mo", 0.001, 0.8361, 0.052], ["Te", 0.6685, 0.5011, 0.9911], ["Te", 0.6672, 0.501, 0.1147], ["Mo", 0.0017, 0.3342, 0.0527], ["Te", 0.6677, 0.0019, 0.9896], ["Te", 0.667, 0.0021, 0.1141], ["Ta", 0.4391, 0.8019, 0.4241], ["O", 0.3367, 0.8149, 0.5872], ["Ta", 0.8187, 0.4431, 0.7715], ["Ba", 0.45, 0.9858, 0.5166], ["O", 0.528, 0.6998, 0.7053], ["Ba", 0.7776, 0.8774, 0.8663], ["O", 0.4063, 0.1023, 0.6768], ["O", 0.0266, 0.9598, 0.3885], ["O", 0.7912, 0.1202, 0.2427], ["Ba", 0.2956, 0.98, 0.8617], ["O", 0.4911, 0.4886, 0.5952], ["O", 0.2199, 0.2358, 0.8655], ["O", 0.4359, 0.9136, 0.2638], ["O", 0.7703, 0.4031, 0.7036], ["O", 0.9116, 0.9045, 0.5858], ["O", 0.9549, 0.8031, 0.8709], ["Ba", 0.8211, 0.7568, 0.4288], ["O", 0.291, 0.8097, 0.4352], ["Ba", 0.344, 0.3906, 0.413], ["Ba", 0.1009, 0.5866, 0.8336], ["Ba", 0.0259, 0.6028, 0.2365], ["Ba", 0.5185, 0.8817, 0.6534], ["Ba", 0.9117, 0.3029, 0.6916], ["O", 0.6943, 0.8315, 0.2784], ["Ba", 0.2368, 0.3808, 0.5976], ["O", 0.8292, 0.7007, 0.3409], ["Ta", 0.2091, 0.6452, 0.609], ["Ba", 0.8159, 0.8351, 0.6695], ["O", 0.6139, 0.749, 0.6086], ["Ba", 0.751, 0.4604, 0.3237], ["Ba", 0.7372, 0.94, 0.5437], ["Ba", 0.0109, 0.8678, 0.7799], ["O", 0.8542, 0.4548, 0.8389], ["O", 0.6655, 0.6186, 0.4931], ["O", 0.2743, 0.5288, 0.8051], ["Ba", 0.6318, 0.1953, 0.2288], ["O", 0.3584, 0.617, 0.4356], ["O", 0.6797, 0.1064, 0.5372], ["Ba", 0.4572, 0.7588, 0.7957], ["O", 0.215, 0.3814, 0.3421], ["O", 0.2108, 0.95, 0.5185], ["Ba", 0.0503, 0.256, 0.8134], ["Ba", 0.1018, 0.3583, 0.4905], ["Ta", 0.9851, 0.0884, 0.4089], ["Ba", 0.7372, 0.5615, 0.8684], ["Ta", 0.3186, 0.9641, 0.2783], ["O", 0.01, 0.5508, 0.3211], ["Ba", 0.4232, 0.2748, 0.542], ["O", 0.777, 0.4544, 0.2312], ["Ba", 0.3325, 0.3308, 0.28], ["Ba", 0.7489, 0.6349, 0.5709], ["Ba", 0.992, 0.1144, 0.6317], ["O", 0.8708, 0.6242, 0.7661], ["Ba", 0.5243, 0.7718, 0.2265], ["O", 0.5242, 0.9442, 0.7409], ["O", 0.358, 0.6097, 0.6311], ["O", 0.6794, 0.3957, 0.5718], ["Ba", 0.59, 0.644, 0.3331], ["Ba", 0.2834, 0.8908, 0.7318], ["O", 0.9635, 0.6693, 0.4383], ["O", 0.8052, 0.8551, 0.7752], ["O", 0.9101, 0.4077, 0.4939], ["O", 0.6452, 0.4093, 0.7865], ["O", 0.6701, 0.2129, 0.3084], ["O", 0.2172, 0.1552, 0.6049], ["O", 0.4848, 0.7721, 0.3635], ["Ba", 0.2483, 0.1735, 0.7003], ["O", 0.1476, 0.1731, 0.439], ["Ba", 0.4143, 0.2813, 0.8165], ["Ba", 0.5219, 0.1939, 0.3718], ["O", 0.2592, 0.0659, 0.7803], ["O", 0.0856, 0.1587, 0.2588], ["Ba", 0.7438, 0.1482, 0.4501], ["O", 0.3056, 0.9776, 0.3419], ["Ba", 0.9833, 0.2752, 0.3027], ["Ba", 0.7049, 0.4258, 0.4755], ["Ba", 0.1158, 0.6988, 0.5027], ["Ba", 0.9778, 0.464, 0.4075], ["O", 0.8901, 0.0594, 0.3514], ["Ba", 0.2007, 0.9317, 0.6135], ["Ba", 0.9207, 0.9185, 0.294], ["O", 0.9718, 0.2422, 0.4151], ["O", 0.8267, 0.0861, 0.842], ["Ba", 0.9772, 0.63, 0.6807], ["Ba", 0.6509, 0.9929, 0.3259], ["O", 0.4637, 0.1992, 0.4648], ["Ba", 0.0634, 0.7668, 0.3578], ["O", 0.5837, 0.6615, 0.845], ["Ba", 0.0776, 0.0556, 0.5257], ["O", 0.9956, 0.2114, 0.5581], ["Ba", 0.2688, 0.5941, 0.3222], ["O", 0.0721, 0.6747, 0.5953], ["O", 0.3108, 0.376, 0.5123], ["O", 0.5003, 0.392, 0.3487], ["O", 0.0948, 0.4063, 0.8844], ["O", 0.1531, 0.8413, 0.2627], ["Ba", 0.7298, 0.218, 0.8646], ["Ba", 0.5486, 0.1564, 0.7504], ["O", 0.671, 0.5998, 0.6654], ["O", 0.0532, 0.8755, 0.6911], ["Ba", 0.4525, 0.6188, 0.5208], ["Ba", 0.2511, 0.0184, 0.4327], ["Ba", 0.5783, 0.3554, 0.6509], ["Ba", 0.8442, 0.32, 0.5701], ["O", 0.4277, 0.5749, 0.2688], ["O", 0.0737, 0.2468, 0.722], ["O", 0.087, 0.4719, 0.6388], ["O", 0.2274, 0.7138, 0.6745], ["O", 0.7517, 0.3464, 0.4024], ["O", 0.1319, 0.4748, 0.2439], ["O", 0.8751, 0.997, 0.4575], ["O", 0.7816, 0.2613, 0.7748], ["Ba", 0.2384, 0.5096, 0.7157], ["Ba", 0.3585, 0.5009, 0.8814], ["Ta", 0.5099, 0.5963, 0.6486], ["Ba", 0.7594, 0.0262, 0.7537], ["O", 0.7742, 0.0342, 0.6642], ["O", 0.5106, 0.4037, 0.8944], ["O", 0.5045, 0.1429, 0.8415], ["O", 0.4035, 0.4347, 0.6846], ["O", 0.3824, 0.1232, 0.2538], ["O", 0.2067, 0.5625, 0.5509], ["O", 0.5411, 0.9874, 0.4097], ["O", 0.9973, 0.4922, 0.7529], ["O", 0.5343, 0.8388, 0.4808], ["Ba", 0.6452, 0.6158, 0.7586], ["O", 0.2765, 0.8068, 0.8158], ["H", 0.8183, 0.0768, 0.2221], ["H", 0.19, 0.4679, 0.2234], ["H", 0.7441, 0.4889, 0.2089], ["H", 0.0749, 0.1564, 0.2257], ["H", 0.0477, 0.3714, 0.9124], ["H", 0.1828, 0.2168, 0.8959], ["H", 0.4859, 0.3322, 0.9143], ["H", 0.9845, 0.8153, 0.9024]]}, "structure_after_r2scan": {"lattice_angstrom": [[12.271, 0.0, 0.0], [-6.135, 10.627, 0.0], [0.0, 0.0, 28.842]], "sites_fractional": [["Mo", 0.2096, 0.7077, 0.0565], ["Te", 0.8648, 0.373, 0.9921], ["Te", 0.8645, 0.3716, 0.1204], ["Mo", 0.3515, 0.0276, 0.056], ["Te", 0.0312, 0.7066, 0.998], ["Te", 0.0309, 0.7069, 0.1145], ["Mo", 0.2061, 0.2051, 0.0572], ["Te", 0.8664, 0.8756, 0.992], ["Te", 0.8646, 0.8739, 0.1206], ["Mo", 0.3523, 0.528, 0.0562], ["Te", 0.0313, 0.2062, 0.9976], ["Te", 0.03, 0.206, 0.116], ["Mo", 0.5299, 0.8851, 0.0549], ["Te", 0.1982, 0.5415, 0.9924], ["Te", 0.1979, 0.54, 0.1208], ["Mo", 0.5312, 0.3866, 0.0558], ["Te", 0.197, 0.0405, 0.992], ["Te", 0.1974, 0.0391, 0.1215], ["Mo", 0.7119, 0.7071, 0.0553], ["Te", 0.3609, 0.3704, 0.993], ["Te", 0.3639, 0.3732, 0.121], ["Mo", 0.8542, 0.0305, 0.0563], ["Te", 0.5311, 0.7057, 0.9971], ["Te", 0.5331, 0.7069, 0.1115], ["Mo", 0.7077, 0.2057, 0.0558], ["Te", 0.3626, 0.8729, 0.9911], ["Te", 0.3653, 0.874, 0.1207], ["Mo", 0.8533, 0.5283, 0.0565], ["Te", 0.5299, 0.2066, 0.9977], ["Te", 0.5293, 0.2074, 0.1132], ["Mo", 0.0316, 0.8849, 0.0564], ["Te", 0.6992, 0.5396, 0.9917], ["Te", 0.6981, 0.5409, 0.1203], ["Mo", 0.0318, 0.3826, 0.0562], ["Te", 0.6983, 0.0403, 0.9913], ["Te", 0.6958, 0.0384, 0.1202], ["Ta", 0.4213, 0.7896, 0.422], ["O", 0.3273, 0.8047, 0.5868], ["Ta", 0.8106, 0.4294, 0.7711], ["Ba", 0.4373, 0.9655, 0.5188], ["O", 0.5171, 0.6881, 0.7037], ["Ba", 0.772, 0.8664, 0.8628], ["O", 0.3985, 0.0972, 0.6763], ["O", 0.0189, 0.9479, 0.3875], ["O", 0.7754, 0.0867, 0.2412], ["Ba", 0.2806, 0.9631, 0.8583], ["O", 0.4826, 0.4782, 0.5934], ["O", 0.2154, 0.2422, 0.8668], ["O", 0.4355, 0.9181, 0.265], ["O", 0.7568, 0.3906, 0.7045], ["O", 0.9037, 0.8962, 0.5844], ["O", 0.9548, 0.7944, 0.8701], ["Ba", 0.8108, 0.7488, 0.4255], ["O", 0.2675, 0.7913, 0.4286], ["Ba", 0.3458, 0.3701, 0.4152], ["Ba", 0.0945, 0.5797, 0.8311], ["Ba", 0.0307, 0.5881, 0.238], ["Ba", 0.5137, 0.8739, 0.6519], ["Ba", 0.8998, 0.2907, 0.6901], ["O", 0.6813, 0.826, 0.2731], ["Ba", 0.226, 0.3702, 0.5952], ["O", 0.8208, 0.6919, 0.3375], ["Ta", 0.1984, 0.6343, 0.6075], ["Ba", 0.8068, 0.8262, 0.6675], ["O", 0.6056, 0.7393, 0.6071], ["Ba", 0.7482, 0.4542, 0.3223], ["Ba", 0.7279, 0.9215, 0.5398], ["Ba", 0.0033, 0.8579, 0.7775], ["O", 0.8478, 0.4417, 0.839], ["O", 0.6581, 0.6189, 0.4918], ["O", 0.2625, 0.5156, 0.8046], ["Ba", 0.6273, 0.1769, 0.2301], ["O", 0.3385, 0.6034, 0.4313], ["O", 0.6669, 0.0881, 0.5374], ["Ba", 0.4498, 0.7465, 0.7895], ["O", 0.2049, 0.3527, 0.3426], ["O", 0.2083, 0.9446, 0.5164], ["Ba", 0.0451, 0.2624, 0.8119], ["Ba", 0.0969, 0.3531, 0.4862], ["Ta", 0.9766, 0.078, 0.4066], ["Ba", 0.7362, 0.5567, 0.8631], ["Ta", 0.3101, 0.9604, 0.2746], ["O", 0.0107, 0.5439, 0.3215], ["Ba", 0.4159, 0.2646, 0.5393], ["O", 0.7792, 0.4382, 0.2288], ["Ba", 0.3262, 0.3133, 0.2802], ["Ba", 0.7394, 0.6242, 0.5697], ["Ba", 0.9799, 0.1058, 0.6283], ["O", 0.864, 0.6113, 0.7677], ["Ba", 0.4952, 0.7566, 0.2286], ["O", 0.5194, 0.9398, 0.7392], ["O", 0.3485, 0.5985, 0.6288], ["O", 0.6679, 0.3836, 0.5671], ["Ba", 0.5821, 0.6345, 0.33], ["Ba", 0.2763, 0.8852, 0.7278], ["O", 0.9428, 0.6473, 0.4363], ["O", 0.7949, 0.8418, 0.7749], ["O", 0.8943, 0.3882, 0.4909], ["O", 0.6369, 0.3963, 0.7879], ["O", 0.6719, 0.2091, 0.3078], ["O", 0.206, 0.146, 0.6048], ["O", 0.4779, 0.7648, 0.3628], ["Ba", 0.2402, 0.1696, 0.6998], ["O", 0.1358, 0.1623, 0.4383], ["Ba", 0.4082, 0.2709, 0.8217], ["Ba", 0.5144, 0.1852, 0.3711], ["O", 0.256, 0.0585, 0.7812], ["O", 0.083, 0.1396, 0.2573], ["Ba", 0.7361, 0.1379, 0.4506], ["O", 0.293, 0.9817, 0.3371], ["Ba", 0.9818, 0.2569, 0.2989], ["Ba", 0.703, 0.4272, 0.4725], ["Ba", 0.1034, 0.6883, 0.5007], ["Ba", 0.9649, 0.449, 0.4056], ["O", 0.8837, 0.0453, 0.3479], ["Ba", 0.1882, 0.9228, 0.6117], ["Ba", 0.9147, 0.9046, 0.2915], ["O", 0.9579, 0.2279, 0.4118], ["O", 0.8232, 0.0776, 0.8434], ["Ba", 0.9674, 0.6171, 0.6795], ["Ba", 0.6455, 0.9847, 0.3281], ["O", 0.4443, 0.2209, 0.4554], ["Ba", 0.0618, 0.7593, 0.358], ["O", 0.5725, 0.6521, 0.8422], ["Ba", 0.0713, 0.0509, 0.5235], ["O", 0.9868, 0.2019, 0.5536], ["Ba", 0.2551, 0.5686, 0.3317], ["O", 0.062, 0.6649, 0.5937], ["O", 0.3001, 0.3649, 0.5108], ["O", 0.5047, 0.3906, 0.3444], ["O", 0.0973, 0.4114, 0.8891], ["O", 0.1494, 0.8295, 0.258], ["Ba", 0.7222, 0.2075, 0.864], ["Ba", 0.5375, 0.1494, 0.7505], ["O", 0.6622, 0.59, 0.6638], ["O", 0.0456, 0.8623, 0.6906], ["Ba", 0.4408, 0.6074, 0.5197], ["Ba", 0.2431, 0.012, 0.4305], ["Ba", 0.5677, 0.3444, 0.6484], ["Ba", 0.8355, 0.3071, 0.5681], ["O", 0.408, 0.559, 0.269], ["O", 0.0632, 0.2377, 0.7217], ["O", 0.0761, 0.4605, 0.6373], ["O", 0.2165, 0.701, 0.6735], ["O", 0.7373, 0.3301, 0.4014], ["O", 0.1491, 0.4718, 0.2438], ["O", 0.864, 0.9856, 0.4544], ["O", 0.7713, 0.2475, 0.7752], ["Ba", 0.2282, 0.4999, 0.7129], ["Ba", 0.3563, 0.5011, 0.8798], ["Ta", 0.5003, 0.5862, 0.6464], ["Ba", 0.7535, 0.0188, 0.7538], ["O", 0.768, 0.0255, 0.665], ["O", 0.5162, 0.4049, 0.8991], ["O", 0.4943, 0.1315, 0.8457], ["O", 0.3961, 0.4246, 0.6828], ["O", 0.3742, 0.1152, 0.246], ["O", 0.1951, 0.5541, 0.549], ["O", 0.5194, 0.9773, 0.4106], ["O", 0.9868, 0.4755, 0.7524], ["O", 0.5122, 0.8229, 0.4794], ["Ba", 0.6357, 0.6003, 0.7554], ["O", 0.2698, 0.7966, 0.8113], ["H", 0.7625, 0.0019, 0.2401], ["H", 0.2356, 0.4887, 0.2413], ["H", 0.7423, 0.4782, 0.2109], ["H", 0.0752, 0.137, 0.224], ["H", 0.0385, 0.3706, 0.914], ["H", 0.1662, 0.2264, 0.8946], ["H", 0.5001, 0.3302, 0.9159], ["H", 0.9843, 0.8042, 0.9016]]}, "definitions": "The barrier for holes is the channel's valence edge less the insulator's, and that for electrons is the insulator's conduction edge less the channel's. By our own rule, the glass's valence edge passes over one filled level for every 20 anions, which in oxides usually puts it 0.2 to 0.7 eV under the highest, and with nitrogen can put it further. Its conduction edge passes over up to as many empty levels that are spread over fewer than ten atoms.", "notes_on_the_results": {"why_null": "Most of this design's stacks have no gap, so charge can cross their interfaces and pin the line-up. The mean barriers are left null, as are those of each stack with no gap."}, "run_times": ["r²SCAN and HSE06 on the channel in our DFT code, 2 runs (3 to 12 atoms): 17 to 235 s each on 16 vCPUs (AMD EPYC, Intel Xeon).", "melt, quench and vibrations of the glass with PET-MAD, 6 runs (90 atoms): 777 to 863 s each on 4 vCPUs (Intel Xeon).", "r²SCAN relaxation of the glass in our DFT code, 6 runs (90 atoms): 375 to 624 s each on 16 vCPUs (AMD EPYC).", "levels of the glass in our DFT code, once with HSE06 and twice with dielectric-dependent PBE0, 6 runs (90 atoms): 369 to 792 s each on 16 vCPUs (AMD EPYC, Intel Xeon).", "melt and quench of the film with PET-MAD, 16 runs (135 atoms): 1,082 to 2,100 s each on 4 vCPUs (AMD EPYC, Intel Xeon).", "relaxation of the sheet on the film with PET-MAD and D3, 16 runs (171 atoms): 198 to 643 s each on 4 vCPUs (AMD EPYC, Intel Xeon).", "r²SCAN+rVV10 relaxation of the stack in our DFT code, 16 runs (171 atoms): 162 to 581 s each on 16 vCPUs (AMD EPYC, Intel Xeon)."]}